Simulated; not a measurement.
{"formula": "C9H6O7Sr", "space_group": "P-1", "property": "Seebeck coefficient against doping and temperature", "of": {"carriers": "electrons"}, "method": {"name": "Boltzmann equation at a constant relaxation time, on r²SCAN's bands with spin–orbit coupling and without rVV10", "program": "The DFT code and BoltzTraP2 26.3.1", "known_error": "In our only tests with gaps over 1 eV in r²SCAN, on three oxides and TiCoSb, whose gaps reach 2.2 eV, it fell short of all 14 measured coefficients, typically by a third. Our checks add no k-points between the lines that a note describes, so a value can occasionally be off by several times what they show, above all where many bands cross near an edge, as in a supercell."}, "notes": ["Each mass is that of one parabolic band with as many electrons and the same conductivity or Seebeck coefficient.", "While one sign of carrier conducts, the coefficient depends on how the relaxation time changes with energy, and not on its length. The second set of values has scattering in proportion to the density of states, which in doped crystals missed measurements by more, nearly always falling short, and sometimes had the wrong sign.", "The highest power factor is sought among the dopings of 10¹⁷ to 10²¹ per cm³ that give the coefficient the carriers' own sign, and leave the Fermi level within 0.5 eV of the gap.", "Doping only moves the Fermi level in the static crystal's bands, which is crude at 10²¹ per cm³. Phonon drag and polarons are left out, and whether the crystal can be so doped or so heated isn't calculated.", "The remaining notes are on the crystal's structure and ground state.", "The gap in r²SCAN+rVV10 is typically 20 to 30% too narrow, by our tests."], "caution": "Some of these results are doubtful; see the notes after them.", "values": {"net_doping_per_cm3": [1e+18, 1e+19, 1e+20, 1e+21], "seebeck_coefficient_microvolt_per_K": {"300 K": [-688, -490, -291, -84], "600 K": [-716, -518, -318, -107], "900 K": [-731, -532, -333, -123]}, "seebeck_coefficient_with_scattering_by_density_of_states_microvolt_per_K": {"300 K": [-667, -468, -269, -65], "600 K": [-703, -504, -305, -94], "900 K": [-720, -522, -322, -112]}, "seebeck_coefficient_by_axis_microvolt_per_K": {"best conducting": {"300 K": [-697, -498, -299, -94], "600 K": [-722, -523, -324, -112], "900 K": [-735, -536, -336, -126]}, "second": {"300 K": [-667, -468, -268, -48], "600 K": [-693, -495, -294, -78], "900 K": [-710, -511, -312, -98]}, "third": {"300 K": [-720, -522, -327, -141], "600 K": [-762, -564, -365, -160], "900 K": [-776, -578, -379, -173]}}, "conductivity_over_relaxation_time_1e18_per_ohm_m_s": {"300 K": [0.0023, 0.023, 0.23, 1.7], "600 K": [0.0013, 0.013, 0.12, 0.97], "900 K": [0.00083, 0.0083, 0.081, 0.65]}, "conductivity_over_relaxation_time_by_axis_1e18_per_ohm_m_s": {"best conducting": {"300 K": [0.0047, 0.047, 0.46, 3.7], "600 K": [0.0028, 0.027, 0.27, 2.1], "900 K": [0.0018, 0.018, 0.18, 1.4]}, "second": {"300 K": [0.0021, 0.021, 0.2, 1.2], "600 K": [0.00094, 0.0094, 0.091, 0.62], "900 K": [0.00055, 0.0055, 0.053, 0.39]}, "third": {"300 K": [0.00018, 0.0018, 0.018, 0.16], "600 K": [0.00014, 0.0014, 0.014, 0.13], "900 K": [0.00011, 0.0011, 0.011, 0.1]}}, "fermi_level_above_the_conduction_band_bottom_eV": {"300 K": [-0.16, -0.1, -0.04, 0.03], "600 K": [-0.37, -0.25, -0.13, 0.0], "900 K": [-0.59, -0.41, -0.23, -0.04]}, "conductivity_mass_in_electron_masses": {"300 K": [12, 12, 13, 17], "600 K": [22, 22, 23, 29], "900 K": [34, 34, 35, 44]}, "seebeck_mass_in_electron_masses": {"300 K": [4.5, 4.5, 4.4, 2.9], "600 K": [2.8, 2.8, 2.7, 1.9], "900 K": [2.1, 2.1, 2.0, 1.6]}, "highest_power_factor_over_relaxation_time_1e10_W_per_m_K2_s": {"300 K": 2.4, "600 K": 1.7, "900 K": 1.3}, "doping_at_that_power_factor_per_cm3": {"300 K": 3e+20, "600 K": 4e+20, "900 K": 4e+20}, "seebeck_coefficient_at_that_power_factor_microvolt_per_K": {"300 K": -193, "600 K": -202, "900 K": -203}, "gap_of_these_bands_eV": 3.44}, "structure": {"cell": {"a": 6.704, "b": 6.841, "c": 10.723, "alpha": 88.6, "beta": 83.07, "gamma": 73.5}, "sites": [["Sr", "2i", 0.2372, 0.2536, 0.0523], ["H", "2i", 0.2221, 0.1862, 0.6275], ["H", "2i", 0.2734, 0.6892, 0.6064], ["H", "2i", 0.3296, 0.8629, 0.8279], ["H", "2i", 0.4197, 0.2257, 0.3197], ["H", "2i", 0.4111, 0.6215, 0.8139], ["H", "2i", 0.469, 0.3239, 0.5826], ["C", "2i", 0.0137, 0.7858, 0.149], ["C", "2i", 0.0115, 0.7506, 0.5012], ["C", "2i", 0.0572, 0.2172, 0.6175], ["C", "2i", 0.0862, 0.7732, 0.2764], ["C", "2i", 0.1355, 0.245, 0.3836], ["C", "2i", 0.2237, 0.7121, 0.5134], ["C", "2i", 0.2993, 0.7349, 0.2891], ["C", "2i", 0.3667, 0.7039, 0.4077], ["C", "2i", 0.454, 0.742, 0.1773], ["O", "2i", 0.0762, 0.2692, 0.2787], ["O", "2i", 0.0984, 0.6377, 0.0739], ["O", "2i", 0.1327, 0.0639, 0.8776], ["O", "2i", 0.3319, 0.2147, 0.4029], ["O", "2i", 0.3744, 0.397, 0.8378], ["O", "2i", 0.408, 0.8898, 0.1035], ["O", "2i", 0.4572, 0.7479, 0.8084]], "relaxed_in": "r²SCAN+rVV10", "starting_structure": "a measured one from the Crystallography Open Database"}, "ground_state": {"method": "r²SCAN+rVV10", "program": "dft", "energy_above_hull_meV_per_atom": 132, "magnetic_order": "none"}, "notes_on_the_results": {"notes": ["The electrons are so heavy that they may hop rather than move in bands, which the calculation assumes.", "The bands have a gap of 3.44 eV, against a gap of 3.44 eV without spin–orbit coupling.", "Within 0.3 eV of their bottom, the conduction bands have minima at the zone-boundary point k = (0, 0, 0.5) (one valley) and at the zone-boundary point k = (0.5, 0.5, 0.5) (one valley, 0.20 eV higher). Here k is in the reciprocal axes of the conventional cell. Valleys with a barrier of under 15 meV between them count as one. Where two bands cross, the interpolation can make the crossing look like a valley.", "The sums count the calculated bands' states within 1.2 eV of the band edges, with BoltzTraP2's limit on the Fermi function's argument (fd._FD_XMAX) set to 60. For the second set, our script finds the mean squared velocity at each energy in bins of 0.005 meV, on up to eight randomly shifted k-meshes.", "BoltzTraP2 interpolated the bands from 218 k-points that symmetry leaves distinct, and misses further points near the edges by about 1 meV. The crystal's lattice planes lie up to 10.6 Å apart, so each k-point near a band edge was put on a line of 12 across the zone, at right angles to those planes. As a check, the sums were repeated with lines of half as many, and with a Fourier series that is smoother from one line to the next, each time with other random shifts. That changes the given tables of Seebeck coefficients and conductivities by 1% or less, with a coefficient's size taken as at least 86 μV/K and at most 500.", "The values without an axis are for grains of all orientations side by side. In so low a symmetry the axes are the conductivity's principal ones, which are found anew at each doping and temperature. It can conduct under 5% as well along the third as it does at best, so the coefficient there is of little use."]}, "run_times": {"this_property": ["r²SCAN single point, 2 runs (46 atoms): 10 s (24 k-points) and 13 s (90 k-points) on 16 vCPUs (AMD EPYC).", "r²SCAN single point with band energies, 2 runs (46 atoms, 24 k-points): 13 s (bands at 44 k-points) and 21 s (bands at 110 k-points) on 16 vCPUs (AMD EPYC).", "r²SCAN+SOC single point with band energies, 2 runs (46 atoms, 24 k-points): 58 s (bands at 43 k-points) and 62 s (bands at 46 k-points) on 16 vCPUs (Intel Xeon).", "r²SCAN+SOC single point with band energies (46 atoms, 24 k-points, bands at 171 k-points): 2.3 min on 16 vCPUs (Intel Xeon).", "BoltzTraP2, band interpolation and Boltzmann transport, 3 runs (46 atoms, 20 bands): from 16 s (218 irreducible k-points) to 22 s (110 irreducible k-points) on 4 vCPUs (AMD EPYC), summing to 57 s.", "BoltzTraP2, band interpolation and search for valleys (46 atoms, 20 bands, 53 irreducible k-points): 2 s on 4 vCPUs (AMD EPYC).", "Together these used 88 vCPU-minutes."]}}